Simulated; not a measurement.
{"formula": "InGaP2", "space_group": "P-4m2", "property": "infrared spectrum", "method": {"name": "r²SCAN, from the harmonic vibrations at Γ and the Born charges", "program": "dft", "known_error": "In our tests of r²SCAN on 200 measured infrared and Raman lines of 41 crystals, half of the frequencies were within 1.6% and nine in ten within 7%, soft ones worst, but no intensity was compared with a measurement."}, "notes": ["By symmetry, the optical modes are A1, seen in Raman spectra alone; and 2B2 + 3E, seen in both Raman and infrared spectra.", "The lines are at their harmonic, transverse frequencies. Stability away from Γ wasn't calculated. Intensities are areas, averaged over directions and for a mole of the formula as it's written. A relative one has the largest as 100, and is null where symmetry forbids the line. Brackets give the direction of the field that is absorbed. Only the main shares of the kinetic energy are given. A line with no motion named may still stretch bonds.", "The remaining notes are on the crystal's structure and ground state.", "The gap in r²SCAN is typically 20 to 30% too narrow, by our tests."], "caution": "The crystal's structure or ground state is in some doubt; see the notes after the results.", "values": {"infrared_active_lines": 5, "strongest_line_cm-1": 320, "its_intensity_km_per_mol": 827, "total_intensity_km_per_mol": 1470, "highest_polar_longitudinal_frequency_cm-1": 368, "lines": [{"frequency_cm-1": 86, "symmetry": "E (⊥ c)", "relative_intensity": 0, "raman_active": true, "kinetic_energy": "Ga 45%, In 38%, P 17%"}, {"frequency_cm-1": 213, "symmetry": "B2 (∥ c)", "relative_intensity": 1, "raman_active": true, "kinetic_energy": "Ga 51%, In 46%"}, {"frequency_cm-1": 320, "symmetry": "E (⊥ c)", "relative_intensity": 100, "raman_active": true, "kinetic_energy": "P 78%", "motion": "stretches In–P"}, {"frequency_cm-1": 330, "symmetry": "B2 (∥ c)", "relative_intensity": 56, "raman_active": true, "kinetic_energy": "P 72%, Ga 21%", "motion": "stretches Ga–P and In–P"}, {"frequency_cm-1": 332, "symmetry": "E (⊥ c)", "relative_intensity": 20, "raman_active": true, "kinetic_energy": "P 80%, Ga 18%", "motion": "stretches Ga–P"}, {"frequency_cm-1": 345, "symmetry": "A1", "relative_intensity": null, "raman_active": true, "kinetic_energy": "P 100%", "motion": "stretches In–P and Ga–P"}]}, "measured": ["Measured on Ga0.5In0.5P (R3m): zone-centre LO phonon 380 cm⁻¹ (film, GaP-like LO mode, spontaneously ordered alloy, approximate, Raman scattering).", "Measured on Ga0.5In0.5P (R3m): zone-centre LO phonon 360 cm⁻¹ (film, InP-like LO mode, spontaneously ordered alloy, approximate, Raman scattering)."], "structure": {"cell": {"a": 4.002, "c": 5.718}, "sites": [["In", "1a", 0, 0, 0], ["Ga", "1c", 0.5, 0.5, 0.5], ["P", "2g", 0, 0.5, 0.2714]], "relaxed_in": "r²SCAN", "starting_structure": "an ordered model of a disordered alloy, made by putting other elements into a structure from the Materials Project or the Crystallography Open Database and relaxing it with the learned potential PET-OMat"}, "ground_state": {"method": "r²SCAN", "program": "dft", "energy_above_hull_meV_per_atom": 29, "magnetic_order": "none"}, "notes_on_the_results": {"notes": ["The Born charges, as means over directions and each element's atoms, are 2.46 for In, 2.33 for Ga and −2.39 for P.", "The remaining notes are on the crystal's structure and ground state.", "Another structure of this formula, one from Alexandria in space group I-42d, lies 17 meV per atom below the crystal."]}, "run_times": {"this_property": ["r²SCAN DFPT Γ-point phonons, permittivity and Born charges with their ground state (4 atoms, 256 k-points, 864-point k-mesh for the density and further k-points of its own for the field's response): 58 s on 4 vCPUs (Intel Xeon 6975P-C)."]}}